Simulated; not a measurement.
{"formula": "Ca4AgZn3", "space_group": "R-3m", "property": "relaxed structure and formation energy", "method": {"name": "r²SCAN", "program": "dft", "known_error": "On alloys and other crystals with few anions or none in our tests, it missed measured formation enthalpies by 0.05 eV per atom and volumes by 1.5% on average. Its competing phases and elements may have used any of our builds. Put on one zero, their energies agreed within 0.13 meV per atom in nine of ten, but about one magnetic run in fifty ended in another state."}, "notes": ["A learned potential took the relaxation's first steps, and DFT finished it. No distortion of lower symmetry was looked for, except any that an order of spins or orbitals brings, so the crystal may be unstable against one.", "The hull is built from a list of measured and predicted phases of these elements, in the same method. Most of those were relaxed by a learned potential and then loosely by DFT, which in a few left the potential's cell as it was.", "In our tests the cohesive energies of 22 transition metals missed by 0.4 eV per atom on average, and a compound carries its elements' errors in proportion.", "The states at the Fermi level are averaged over about 0.1 eV.", "A label such as Ca1 counts that element's sites, in the structure's order.", "The formation energy is relative to fcc Ca, fcc Ag and hcp Zn."], "values": {"formation_energy_eV_per_atom": -0.237, "energy_above_hull_meV_per_atom": 33, "cohesive_energy_eV_per_atom": 2.19, "band_gap_eV": 0.0, "states_at_fermi_level_per_eV_per_atom": 0.53, "unenhanced_sommerfeld_coefficient_mJ_per_K2_per_mol_of_atoms": 1.25, "density_g_per_cm3": 3.93, "volume_Å3_per_atom": 24.54, "magnetic_order": "none", "dimensions_of_bonding": 3, "is_polar": false, "nearest_neighbours_Å": {"Ca–Zn": 3.12, "Ca–Ag": 3.17}, "neighbours": {"Ca1": "7 Zn (1 at 3.12 and 6 at 3.16 Å), 1 Ag at 3.19 Å and 6 Ca (3 at 3.65 and 3 at 3.66 Å)", "Ca2": "5 Zn (1 at 3.16, 3 at 3.18 and 1 at 3.23 Å), 3 Ag at 3.17 Å and 6 Ca (3 at 3.66 and 3 at 3.68 Å)", "Ag": "8 Ca (6 at 3.17 and 2 at 3.19 Å) [cube]", "Zn1": "8 Ca at 3.16 Å", "Zn2": "8 Ca at 3.12 to 3.23 Å"}, "shortest_distances_of_other_pairs_Å": {"Zn–Zn": 3.64, "Ag–Zn": 3.68}, "lowest_mixture_of_other_formulas": [{"formula": "CaZn", "space_group": "Pnma", "share_of_atoms": 0.417, "formation_energy_eV_per_atom": -0.252, "structure_is_by_analogy": true}, {"formula": "Ca5Ag3", "space_group": "I4/mcm", "share_of_atoms": 0.333, "formation_energy_eV_per_atom": -0.257, "structure_is_from": "the Materials Project"}, {"formula": "CaZn2", "space_group": "Imma", "share_of_atoms": 0.25, "formation_energy_eV_per_atom": -0.318, "structure_is_from": "the Materials Project"}], "energy_above_that_mixture_meV_per_atom": 33}, "structure": {"cell": {"a": 5.174, "c": 25.398}, "sites": [["Ca", "6c", 0, 0, 0.1255], ["Ca", "6c", 0, 0, 0.3756], ["Ag", "3a", 0, 0, 0], ["Zn", "3b", 0, 0, 0.5], ["Zn", "6c", 0, 0, 0.2484]], "relaxed_in": "r²SCAN", "before_relaxation": {"source": "a calculated one from the Alexandria database", "space_group": "R-3m", "cell": {"a": 5.223, "c": 25.524}, "sites": [["Ca", "6c", 0, 0, 0.1256], ["Ca", "6c", 0, 0, 0.3757], ["Ag", "3a", 0, 0, 0], ["Zn", "3b", 0, 0, 0.5], ["Zn", "6c", 0, 0, 0.2483]]}}, "notes_on_the_results": {"notes": ["Another structure of this formula, one from Alexandria in space group Pmm2, lies 25 meV per atom below the crystal. That structure has a formation energy of −0.262 eV per atom and 26.4 Å³ per atom, and is listed with 8 atoms in its primitive cell. On its own mesh of k-points, that structure's gap is zero in r²SCAN.", "No lower state came from starting with parallel or opposed spins."]}, "run_times": {"relaxation_and_ground_state": ["The learned potential PET-MAD, first guess at the structure, which DFT may not use (8 atoms): 12 s on 4 vCPUs (AMD EPYC).", "r²SCAN single point, 8 runs (8 atoms): from 9 s (196 k-points, light settings) to 19 s (196 k-points, spin-polarised, light settings) on 4 vCPUs (Intel Xeon), summing to 2.1 min.", "r²SCAN single point, 4 runs (16 atoms, spin-polarised, light settings): from 8 s (98 k-points) to 18 s (100 k-points) on 16 vCPUs (AMD EPYC), summing to 49 s.", "r²SCAN relaxation (8 atoms, 196 k-points, 4 steps): 22 s on 4 vCPUs (Intel Xeon).", "r²SCAN single point with band energies (8 atoms, 256 k-points, bands at 150 k-points): 8 s on 16 vCPUs (AMD EPYC).", "Together these used 26 vCPU-minutes."]}}